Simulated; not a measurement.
{"formula": "KW6O14(PO4)2", "space_group": "Pm", "property": "magnetic ground state among collinear orders", "method": {"name": "r²SCAN+U (U = 3 eV on W)", "program": "dft", "known_error": "On oxides and halides with a U in our tests, it told rightly whether a magnet has a net moment or is an antiferromagnet in 158 of 184, missed measured ordered moments by 0.3 μB on average, and gave an order to 10 of 11 that really have none. Its competing phases and elements may have used any of our builds. Put on one zero, their energies agreed within 0.13 meV per atom in nine of ten, but about one magnetic run in fifty ended in another state."}, "notes": ["The moments are spins alone, and a site's is that within a sphere whose radius is about 0.4 of its atom's shortest bond. That holds only a third to three quarters of a 4d or 5d ion's spin.", "A label such as W1 counts that element's sites, in the structure's order.", "The values with spin–orbit coupling rest on a further run, with no atom moved and the spins started along c. All the others leave it out.", "The magnetic orders were compared without spin–orbit coupling, which is strong on W, and can change which is lowest.", "A U can give moments to a compound with one d electron that really has none, as it does the metal SrVO₃, and VO₂, whose ions really pair."], "caution": "Some of these results are doubtful; see the notes after them.", "structure": {"cell": {"a": 6.689, "b": 5.377, "c": 11.937, "beta": 92.61}, "sites": [["K", "1a", -0.0062, 0, 0.0036], ["W", "1a", 0.1362, 0, 0.3099], ["W", "1a", 0.4878, 0, 0.8108], ["W", "1a", 0.8073, 0, 0.5579], ["W", "1b", 0.1438, 0.5, 0.6867], ["W", "1b", 0.4691, 0.5, 0.4382], ["W", "1b", 0.7862, 0.5, 0.1847], ["P", "1a", 0.4734, 0, 0.0939], ["P", "1b", 0.8045, 0.5, 0.9001], ["O", "1a", 0.2873, 0, 0.1639], ["O", "1a", 0.3913, 0, 0.9702], ["O", "1a", 0.6414, 0, 0.691], ["O", "1a", 0.9663, 0, 0.4278], ["O", "1b", 0.3073, 0.5, 0.5691], ["O", "1b", 0.6384, 0.5, 0.305], ["O", "1b", 0.8863, 0.5, 0.0241], ["O", "1b", 0.9921, 0.5, 0.8317], ["O", "2c", 0.2943, 0.2485, 0.3664], ["O", "2c", 0.3187, 0.2466, 0.767], ["O", "2c", 0.5978, 0.2338, 0.1149], ["O", "2c", 0.6396, 0.2477, 0.499], ["O", "2c", 0.6858, 0.2619, 0.8797], ["O", "2c", 0.958, 0.2512, 0.2257], ["O", "2c", 0.9793, 0.2494, 0.6297]], "relaxed_in": "r²SCAN+U (U = 3 eV on W)", "starting_structure": "a calculated one from the Materials Project"}, "values": {"magnetic_order": "antiferromagnetic", "kind_of_order_is_decided_in_this_method": true, "net_moment_μB_per_formula_unit": 0.0, "site_moments_μB": {"W1": [0.16, -0.16], "W2": [0.1, -0.1], "W3": [0.11, -0.11], "W4": [0.19, -0.19], "W5": [0.5, -0.5], "W6": [0.04, -0.04], "O3": [0.03, -0.03], "O5": [0.09, -0.09], "O6": [0.04, -0.04], "O9": [0.07, -0.07], "O10": [0.04, -0.04], "O12": [0.08, -0.08]}, "with_spin_orbit": {"sizes_of_spin_moments_μB": {"W": {"from": 0.04, "to": 0.44}}}, "without_it_on_the_same_k_points": {"sizes_of_spin_moments_μB": {"W": {"from": 0.04, "to": 0.48}}}, "list_of_orders": [{"order": "the ground state's order (spins opposed in all of the W4–W5 pairs at 5.27 Å)", "energy_meV_per_magnetic_atom": -54}, {"order": "parallel spins (no moment on W)", "energy_meV_per_magnetic_atom": 0}, {"order": "no moments", "energy_meV_per_magnetic_atom": 4.1}, {"order": "parallel spins", "energy_meV_per_magnetic_atom": 25}]}, "ground_state": {"method": "r²SCAN+U", "program": "dft", "energy_above_hull_meV_per_atom": 0}, "notes_on_the_results": {"notes": ["By their coarse meshes of k-points, the list's energies can be several meV off.", "Spins are parallel out to 5.38 Å, and opposed in all of the W5–W5 pairs at 6.69 Å and in all at 8.58 Å. That leaves out the W atoms with smaller moments. The spins form alternating (100) layers, 6.7 Å apart. The pairs that O bridges at over 140° are W–O–W at 3.77 Å (175 to 177°), all parallel.", "This is the lowest state found from 13 collinear starts. The list's distances and energies, per magnetic atom, are from rougher runs with fewer k-points, on the structure to which parallel spins first relaxed. With the two compared states relaxed and with the full k-points, this state lies 98 meV per magnetic atom below parallel spins. The list leaves out further states, from +33 up. The atoms that count as magnetic here are 1/6 of the W.", "Parallel spins gain 14.6 meV per magnetic atom over the state without moments, to which they first led, when they are relaxed from the opposed order's symmetrised structure and larger moments. That shifts atoms by up to 0.04 Å, and the gain includes any tilts or other moves that come with it. The comparison of the orders is with that state.", "The electrons with a U may settle in several states, and this is the lowest that a search found in this cell.", "The ground state's Fermi level lies about 1.1 eV above a gap of about 1.5 eV, with 6 electrons between them for every 62 atoms.", "The crystal comes out as a metal with its U, which suits insulators: a U favours moments, and an order of charges or orbitals that would open a gap can be missed."]}}